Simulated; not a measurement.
{"formula": "HgCd2O3", "space_group": "R-3m", "property": "point defect", "of": {"defect": "La on Hg's site"}, "method": {"name": "HSE06 supercell at one k-point, with the atoms held where r²SCAN left them after a search in PBEsol, and corrected for its size", "program": "VASP 6.6.1, with our DFT code for the band gap and the permittivities, and pydefect 0.10.1 for the correction", "known_error": "Twenty donors' levels were 0.13 eV from measured ones on average, but the eight deeper than 0.1 eV were 0.3 off and the worst 1.2."}, "notes": ["Charges from +1 to −1 were calculated, in a supercell of 54 atoms whose images lie 10.3 Å apart. There, at one mean-value k-point, away from Γ, VASP relaxed eight defect structures with PBEsol, and then, with r²SCAN, the best at each charge that the defect held. A relaxation stops, often at its first step in the second functional, once it is predicted to gain under 4 meV more in the first or 8 meV in the second, and that gain is counted. One that runs out of steps may have up to 50 meV left. The size correction (after Kumagai and Oba) uses a static permittivity of 11.8 to 12.6 by axis.", "VASP then ran HSE06 on three of the defect's structures and on the perfect cell, with the atoms held. Those are the states that were stable in r²SCAN or might become so, with any other spin that lay lowest in PBEsol but that neither of the two could hold, and the hybrid hasn't tested any other charge. The valence-band top is the perfect cell's highest level, moved by r²SCAN's step from its k-point to the true top, and the gap of 1.3 eV is HSE06's by our DFT code. These values leave out spin–orbit coupling, which widens the ground state's gap by 0.03 eV.", "Only the nearest neighbours are listed, so longer bonds may be left out.", "A shallow level's depth isn't the hybrid's own, since the model takes its mass and permittivity from the study in r²SCAN.", "The remaining notes are on the crystal's structure and ground state.", "The gap of an oxide of Zn, Cd, In or tetravalent Sn in r²SCAN is often half the real one."], "caution": "Some of these results are doubtful; see the notes after them.", "values": {"host_band_gap_eV": 1.31, "stable_charges": [1, 0], "further_charges_may_be_stable": true, "transition_levels": [{"charges": "+1/0", "above_valence_band_eV": 1.3, "below_conduction_band_eV": 0.02, "kind": "shallow donor"}]}, "structure": {"cell": {"a": 3.42, "c": 26.827}, "sites": [["Hg", "3a", 0, 0, 0], ["Cd", "6c", 0, 0, 0.2161], ["O", "3b", 0, 0, 0.5], ["O", "6c", 0, 0, 0.0736]], "relaxed_in": "r²SCAN", "starting_structure": "a calculated one from the Alexandria database"}, "ground_state": {"method": "r²SCAN", "program": "our DFT code", "energy_above_hull_meV_per_atom": 7, "magnetic_order": "none"}, "notes_on_the_results": {"notes": ["As the Fermi level rises through the gap, the defect's charge goes from +1 to 0. (+1/0) is shallow: no deeper state of its electron was found, and a hydrogen-like model with a calculated band mass of 0.2 free-electron masses binds it by roughly 0.019 eV. No negative state was found to be stable in the gap.", "Counting from the valence-band top, the study from r²SCAN's energies, in the same gap, has (+1/0) shallow, about 0.019 eV from the conduction-band bottom by a hydrogen-like model.", "At a charge of +1, it has 2 O at 2.09 Å, where Hg had 2 O at 1.98 Å, and lies 0.8 Å off the site.", "Where La has a partly filled d or f shell, its levels are less sure, since its structures and spins come from semilocal functionals, and a hybrid too can misplace such a shell. At a charge of −1 the extra electrons spread widely from each of the search's usual starting structures that settled in PBEsol, whose conduction band lies too low. So two distorted starting structures were relaxed again at a k-point where that band lies 0.92 eV higher. None gave a settled structure with those electrons localised in the gap. A DX centre isn't ruled out."]}, "run_times": {"this_property": ["Our DFT code, r²SCAN single point (6 atoms, 98 k-points): 15 s on 4 vCPUs (Intel Xeon).", "Our DFT code, HSE06 single point with band energies, 2 runs (6 atoms, 169 k-points): 24 s (bands at 1 k-point) and 40 s (bands at 3 k-points) on 16 vCPUs (AMD EPYC).", "Our DFT code, r²SCAN single point with band energies (6 atoms, 432 k-points, bands at 4 k-points): 6 s on 4 vCPUs (AMD EPYC).", "Our DFT code, r²SCAN DFPT Γ-point phonons, permittivity and Born charges with their ground state (6 atoms, 512 k-points, 1,352-point k-mesh for the density and further k-points of its own for the field's response): 15 min on 4 vCPUs (Intel Xeon Platinum 8488C).", "pydefect, finite-size charge corrections, 7 runs: 2 s each on 4 vCPUs, summing to 14 s.", "Its runs, timed or not, include those on the perfect crystal, and the semilocal search for the defect's structures."]}}